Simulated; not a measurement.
{"material": "amorphous Hf₇₈Nb₁₅Al₇ oxide", "family": "amorphous high-κ oxides", "design": {"base": "Hf", "second": "Nb", "second_percent": 15, "third": "Al", "third_percent": 7, "fourth": null, "fourth_percent": 0, "nitrogen": 0}, "nominal_atomic_percent": {"Al": 2.3, "Hf": 25.66, "Nb": 4.93, "O": 67.11}, "method": "One cell of this glass, which learned potentials quenched from the melt and DFT then relaxed. One cell's values scatter about the glass's. Springs kept the hot anions from pairing. So fast a quench leaves more disorder than a real glass has, and the composition may really crystallise or unmix. VASP then calculated the cells in r²SCAN+rVV10 at one k-point, without spin. A cell counts as relaxed if no force is over 0.15 eV/Å. A learned potential proposes how the ions follow a strain or a field, and directions in which it slides are pinned. That can leave one cell's modulus a fifth too high. The moduli are Voigt's averages, an upper bound. Neighbours are counted within 1.32 times the cation's usual distance to its three nearest anions, and their means are over the cations. The mean bond length averages each kind of bond's median. The formation energy is from the elements' crystals and molecules, whose runs had their own cutoff and k-meshes, with no correction. The electrons' responses are plain r²SCAN's. The spectrum is of independent electrons on a finer mesh, with the empty bands raised by HSE06's shift. Tauc's line is fitted where α is 30,000 to 200,000 per cm, and no gap is given where it ends well below the cells' lowest transitions. The index is at 633 nm, from ε∞ in a finite field, with that spectrum's dispersion.", "check_against_measurements": {"summary": "Against measurements on dense films and bulk glasses of oxides and oxynitrides, this method's mean error, and its root-mean-square error in a change, were: density 1% low and 5% (45 cases); Young's modulus 18% low and 21% (29 cases); index 1% high and 3% (34 cases); dielectric constant κ 3% low and 37% (76 cases); Tauc gap 13% low and 23% (31 cases, and 1 with no value). Over amorphous materials of all sorts, they were 1% high and 2% for 50 bond lengths, and 1% high and 13% for 53 coordination numbers. No formation energy or thermal conductivity was compared.", "properties": {"density": {"bar": "met", "least_change_taken_as_resolved": "12%"}, "Young's modulus": {"bar": "missed, with an error in a change of 21% (23% among films), against a bar of 11% and 64% for predicting no change", "least_change_taken_as_resolved": "26%"}, "refractive index": {"bar": "missed, with an error in a change of 4.1% among films, against a bar of 3.5% and 19% for predicting no change", "least_change_taken_as_resolved": "7%"}, "dielectric constant κ": {"bar": "missed, with an error in a change of 37% (45% among films), against a bar of 15% and 90% for predicting no change", "least_change_taken_as_resolved": "57%"}, "Tauc gap": {"bar": "missed, with an error in a change of 23%, against a bar of 9% and 39% for predicting no change", "least_change_taken_as_resolved": "26%"}, "mean bond length": {"bar": "missed, with an error in a change of 2.7% among films, against a bar of 2% and 22% for predicting no change", "least_change_taken_as_resolved": "4%"}, "mean coordination number": {"bar": "missed, with an error in a change of 13% (15% among films), against a bar of 10% and 69% for predicting no change", "least_change_taken_as_resolved": "17%"}}}, "atoms_in_the_cell": {"Al": 3, "Hf": 25, "Nb": 5, "O": 67}, "density_g_per_cm3": 7.993, "youngs_modulus_gpa": 119.905, "mean_coordination": 6.091, "mean_bond_length_angstrom": 2.065, "formation_energy_ev_per_atom": -3.508, "bulk_modulus_gpa": 109.424, "shear_modulus_gpa": 45.509, "failures": [], "structure_from_the_learned_potential": {"cubic_cell_side_angstrom": 10.84, "positions_angstrom": {"Al": [[6.715, 8.06, 1.873], [2.107, 10.047, 4.808], [2.842, 0.708, 1.768]], "Hf": [[2.491, 8.154, 2.649], [2.288, 5.002, 5.407], [8.932, 4.037, 7.34], [4.961, 2.391, 0.507], [8.262, 5.978, 10.12], [8.222, 0.359, 8.03], [1.209, 1.483, 10.317], [2.897, 7.716, 10.313], [4.851, 7.376, 4.546], [0.668, 9.907, 8.093], [4.128, 2.208, 4.87], [3.403, 4.907, 2.157], [5.27, 6.249, 7.631], [5.074, 10.522, 3.23], [10.411, 8.998, 0.489], [5.957, 9.082, 9.314], [10.697, 0.511, 3.118], [7.505, 0.158, 1.04], [10.127, 6.402, 4.69], [8.333, 7.928, 7.389], [6.816, 4.962, 5.077], [5.354, 10.495, 6.392], [5.727, 2.882, 7.695], [0.632, 6.67, 8.0], [1.009, 1.648, 6.53]], "Nb": [[2.783, 4.646, 9.292], [10.679, 4.245, 2.541], [8.632, 2.852, 10.76], [7.938, 9.385, 4.481], [7.001, 4.739, 1.909]], "O": [[1.571, 0.957, 8.405], [6.954, 9.119, 0.418], [7.097, 10.295, 2.871], [3.151, 1.445, 0.188], [6.096, 0.004, 8.338], [5.901, 0.886, 4.748], [3.389, 3.948, 3.963], [1.131, 0.744, 1.528], [9.041, 7.991, 5.429], [10.387, 2.407, 0.161], [2.464, 2.933, 6.016], [7.096, 6.505, 1.085], [5.193, 8.515, 7.5], [0.47, 4.588, 4.384], [5.616, 3.457, 5.513], [7.068, 4.35, 10.777], [9.543, 7.386, 10.629], [5.12, 8.288, 2.625], [5.524, 0.526, 1.192], [6.938, 7.029, 8.908], [3.916, 1.574, 2.856], [7.559, 9.897, 6.427], [10.064, 0.394, 7.358], [7.757, 2.305, 7.452], [3.319, 6.745, 1.221], [3.175, 8.546, 4.583], [5.802, 5.808, 3.491], [10.208, 2.473, 2.963], [8.83, 5.143, 5.618], [0.834, 6.681, 5.903], [7.879, 4.269, 3.464], [9.113, 4.496, 1.197], [0.178, 10.38, 10.059], [5.821, 9.189, 4.807], [7.473, 2.273, 1.348], [9.379, 6.121, 8.063], [3.685, 0.065, 4.947], [6.512, 6.849, 5.924], [3.32, 9.959, 2.216], [3.677, 4.132, 0.115], [10.532, 3.078, 6.84], [9.04, 4.13, 9.353], [6.813, 4.735, 7.358], [1.375, 8.383, 0.88], [1.628, 3.252, 9.457], [4.557, 1.495, 6.886], [9.448, 10.345, 1.604], [5.728, 2.39, 9.608], [7.896, 7.957, 3.204], [4.041, 6.086, 5.989], [1.145, 0.925, 4.587], [1.507, 6.009, 9.823], [2.811, 6.309, 3.613], [9.244, 10.644, 4.342], [1.621, 10.201, 6.451], [4.229, 9.135, 10.231], [4.352, 4.324, 8.102], [10.262, 8.384, 7.674], [8.128, 9.31, 8.836], [8.282, 1.026, 10.042], [5.3, 3.869, 1.952], [1.749, 8.26, 8.668], [4.057, 6.5, 9.231], [0.989, 9.394, 3.482], [1.905, 5.15, 7.486], [10.313, 6.214, 2.761], [1.503, 4.221, 1.781]]}}, "structure_relaxed_by_dft": {"cubic_cell_side_angstrom": 10.81, "positions_angstrom": {"Al": [[6.731, 8.108, 1.905], [2.088, 10.027, 4.779], [2.811, 0.717, 1.759]], "Hf": [[2.454, 8.112, 2.647], [2.271, 4.986, 5.389], [8.909, 4.038, 7.317], [4.951, 2.383, 0.519], [8.239, 5.969, 10.129], [8.205, 0.35, 8.007], [1.185, 1.486, 10.302], [2.888, 7.709, 10.283], [4.822, 7.346, 4.54], [0.686, 9.88, 8.069], [4.135, 2.205, 4.833], [3.406, 4.888, 2.145], [5.259, 6.208, 7.622], [5.04, 10.468, 3.197], [10.381, 8.984, 0.506], [5.944, 9.046, 9.281], [10.63, 0.536, 3.117], [7.487, 0.148, 1.026], [10.102, 6.421, 4.645], [8.326, 7.892, 7.373], [6.814, 4.952, 5.065], [5.318, 10.438, 6.377], [5.731, 2.849, 7.673], [0.635, 6.657, 7.984], [1.022, 1.644, 6.521]], "Nb": [[2.783, 4.638, 9.268], [10.646, 4.249, 2.501], [8.552, 2.845, 10.728], [7.888, 9.344, 4.486], [6.968, 4.776, 1.926]], "O": [[1.568, 0.966, 8.393], [6.952, 9.088, 0.378], [7.041, 10.074, 2.79], [3.135, 1.443, 0.181], [6.081, 0.003, 8.31], [5.917, 0.835, 4.707], [3.39, 3.941, 3.951], [1.099, 0.745, 1.526], [9.041, 8.003, 5.431], [10.325, 2.433, 0.152], [2.472, 2.928, 5.996], [7.076, 6.534, 1.087], [5.136, 8.487, 7.467], [0.454, 4.585, 4.344], [5.645, 3.417, 5.482], [6.999, 4.342, 10.782], [9.539, 7.375, 10.585], [5.086, 8.244, 2.614], [5.512, 0.51, 1.207], [6.905, 7.009, 8.882], [3.904, 1.586, 2.82], [7.523, 9.848, 6.422], [10.043, 0.386, 7.316], [7.753, 2.288, 7.417], [3.29, 6.717, 1.219], [3.152, 8.528, 4.572], [5.786, 5.786, 3.48], [10.143, 2.487, 2.94], [8.816, 5.178, 5.616], [0.825, 6.657, 5.88], [7.906, 4.298, 3.453], [9.057, 4.529, 1.163], [0.169, 10.355, 10.028], [5.798, 9.141, 4.797], [7.456, 2.243, 1.376], [9.362, 6.1, 8.06], [3.669, 0.079, 4.893], [6.503, 6.837, 5.919], [3.264, 9.935, 2.225], [3.694, 4.107, 0.122], [10.525, 3.091, 6.85], [8.943, 4.121, 9.324], [6.796, 4.714, 7.328], [1.384, 8.381, 0.86], [1.62, 3.255, 9.453], [4.55, 1.48, 6.846], [9.409, 10.337, 1.61], [5.784, 2.37, 9.602], [7.909, 7.849, 3.246], [4.046, 6.034, 5.973], [1.124, 0.926, 4.57], [1.501, 6.004, 9.799], [2.808, 6.285, 3.62], [9.135, 10.659, 4.307], [1.657, 10.213, 6.438], [4.226, 9.121, 10.224], [4.36, 4.287, 8.095], [10.25, 8.359, 7.663], [8.113, 9.275, 8.811], [8.257, 0.997, 10.015], [5.298, 3.84, 1.974], [1.786, 8.241, 8.614], [4.054, 6.465, 9.228], [0.941, 9.355, 3.477], [1.928, 5.147, 7.466], [10.347, 6.235, 2.713], [1.513, 4.183, 1.766]]}}, "run_times": ["melt and quench on the learned potential PET-MAD-S 1.6 (with VASP's single points, to correct its pressure), 6 runs (98 to 103 atoms): 6,645 to 8,785 s each on 4 vCPUs (AMD EPYC).", "r²SCAN+rVV10 relaxation in VASP, 6 runs (98 to 103 atoms): 451 to 1,368 s each on 16 vCPUs (AMD EPYC, Intel Xeon).", "r²SCAN response to a field in VASP, 4 runs (98 to 103 atoms): 1,246 to 2,155 s each on 16 vCPUs (AMD EPYC, Intel Xeon).", "r²SCAN+rVV10 force constants in VASP, 4 runs (98 to 103 atoms): 763 to 1,267 s each on 16 vCPUs (AMD EPYC, Intel Xeon).", "r²SCAN+rVV10 elastic constants in VASP, 6 runs (98 to 103 atoms): 1,220 to 1,778 s each on 16 vCPUs (AMD EPYC, Intel Xeon).", "HSE06 levels in VASP, 4 runs (98 to 103 atoms): 228 to 371 s each on 16 vCPUs (AMD EPYC).", "r²SCAN optical spectrum in VASP, 4 runs (98 to 103 atoms): 604 to 968 s each on 16 vCPUs (AMD EPYC)."]}